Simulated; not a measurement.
{"formula": "FeScO3", "space_group": "Pnma", "property": "magnetic ordering temperature, exchange couplings and magnons", "method": {"name": "r²SCAN linear response, with a classical Monte Carlo", "program": "The DFT code and UppASD 6.0.2"}, "notes": ["The spins are turned slightly, with all the electrons free to relax, and the energy is mapped on E = −Σ J e·e over pairs of unit vectors, so a positive J favours parallel spins.", "The magnons are from linear spin-wave theory without anisotropy.", "The response leaves out the U with which the crystal was relaxed.", "The Curie–Weiss temperature is much rougher than an ordering temperature, and can have the wrong sign where couplings compete.", "A coupling's neighbours are the number of such pairs that an atom of its first site has, on average.", "With the same couplings, quantum spins S would have mean-field and Curie–Weiss temperatures (S + 1)/S times as large as these classical ones.", "The remaining notes are on the crystal's structure and ground state.", "Another structure of this formula, one from the Materials Project in space group P6_3cm, lies 26 meV per atom below the crystal.", "In our tests on oxides, the gap in r²SCAN with a U missed measured ones by 0.5 eV on average, and was about as often too wide as too narrow.", "r²SCAN+U can choose the wrong magnetic order, or give one to a crystal that really has none."], "values": {"neel_temperature_K": 566, "mean_field_temperature_K": 776, "curie_weiss_temperature_K": -721, "model_keeps_the_order": true, "magnon_bandwidth_meV": 89, "fastest_magnon_speed_km_per_s": 31, "slowest_magnon_speed_km_per_s": 25, "mean_spins_with_what_they_induce_μB": {"Fe": 4.76}, "chief_couplings": [{"pair": "Fe–Fe", "distance_Å": 3.69, "neighbours": 4, "spins": "opposed", "J_meV": -37.6}, {"pair": "Fe–Fe", "distance_Å": 3.8, "neighbours": 2, "spins": "opposed", "J_meV": -20.2}, {"pair": "Fe–Fe", "distance_Å": 5.29, "neighbours": 4, "spins": "parallel", "J_meV": 0.6}, {"pair": "Fe–Fe", "distance_Å": 5.29, "neighbours": 4, "spins": "parallel", "J_meV": 0.1}, {"pair": "Fe–Fe", "distance_Å": 5.38, "neighbours": 2, "spins": "parallel", "J_meV": -1.4}]}, "measured": ["Measured on ScFeO3 (R3c): Néel temperature 545 K."], "structure": {"cell": {"a": 5.382, "b": 7.591, "c": 5.047}, "sites": [["Fe", "4a", 0, 0, 0], ["Sc", "4c", 0.0694, 0.25, 0.4735], ["O", "4c", 0.4345, 0.25, 0.6452], ["O", "8d", 0.1911, 0.5746, 0.687]], "relaxed_in": "r²SCAN+U (U = 2.5 eV on Fe)", "starting_structure": "a calculated one from the Materials Project"}, "ground_state": {"method": "r²SCAN+U", "program": "dft", "energy_above_hull_meV_per_atom": 49, "magnetic_order": "antiferromagnetic"}, "notes_on_the_results": {"notes": ["In this calculation it is an insulator.", "All of one atom's couplings add up to: Fe +201 meV. In such a sum each counts as positive where it favours this order. The model fades them out between 7 and 14 Å, and each sum is of the faded ones, though the chief couplings are given whole. In the model, parallel spins lie 194 meV per spin above this order, with the structure held.", "In the model this order is stable against every small turn, so no spiral, canting or other order lies lower.", "The response is on a k-mesh of 96 points, with a smearing of 0.05 eV.", "For Cr, Mn, Fe and Ni, r²SCAN's couplings are usually too strong (judging by Alaei et al., arXiv:2504.15764). Classical spins order too low, which partly hides that in the temperature."]}, "run_times": {"this_property": ["r²SCAN single point (20 atoms, 72 k-points, spin-polarised, light settings): 5 s on 16 vCPUs (AMD EPYC).", "r²SCAN single point with exchange couplings (20 atoms, 96 k-points, spin-polarised): 2.2 min on 16 vCPUs (Intel Xeon).", "UppASD, classical Heisenberg Monte Carlo temperature scan with the model's ground state and spin waves (4 spins and 452 couplings per cell, supercells of some thousands of spins): 2.1 min on 2 vCPUs (AMD EPYC).", "Together these used 40 vCPU-minutes."]}}